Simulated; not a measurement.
{"formula": "NaRhO2", "space_group": "R-3m", "property": "point defect", "of": {"defect": "Mg on Na's site"}, "method": {"name": "DD-RSH-CAM supercell at one k-point, with the atoms held where r²SCAN left them after a search in PBEsol, and corrected for its size", "program": "VASP 6.6.1, with our DFT code for the band gap and the permittivities, and pydefect 0.10.1 for the correction", "known_error": "Seventeen donors' levels were 0.19 eV from measured ones on average, but the six deeper than 0.1 eV were 0.4 off and the worst 1.7."}, "notes": ["Charges from +1 to −1 were calculated, in a supercell of 80 atoms whose images lie 10.3 Å apart. There, at one mean-value k-point, away from Γ, VASP relaxed nine defect structures with PBEsol, and then, with r²SCAN, the best at each charge that the defect held. A relaxation stops, often at its first step in the second functional, once it is predicted to gain under 4 meV more in the first or 8 meV in the second, and that gain is counted. One that runs out of steps may have up to 50 meV left. The size correction (after Kumagai and Oba) uses a static permittivity of 6.0 to 11.0 by axis.", "Only the nearest neighbours are listed, so longer bonds may be left out.", "The remaining notes are on the crystal's structure and ground state.", "In our tests on compounds of Rh, Ir, Pd, Pt or Au with oxygen or a halogen, the gap in r²SCAN was typically 30 to 50% narrower than HSE06's, which may itself be too wide."], "caution": "Some of these results are doubtful; see the notes after them.", "values": {"host_band_gap_eV": 4.35, "stable_charges": [1, 0], "further_charges_may_be_stable": true, "transition_levels": [{"charges": "+1/0", "above_valence_band_eV": 3.32, "below_conduction_band_eV": 1.03}]}, "structure": {"cell": {"a": 3.116, "c": 15.318}, "sites": [["Na", "3a", 0, 0, 0], ["Rh", "3b", 0, 0, 0.5], ["O", "6c", 0, 0, 0.2337]], "relaxed_in": "r²SCAN", "starting_structure": "a measured one from the Crystallography Open Database"}, "ground_state": {"method": "r²SCAN", "program": "our DFT code", "energy_above_hull_meV_per_atom": 0, "magnetic_order": "none"}, "notes_on_the_results": {"notes": ["VASP then ran DD-RSH-CAM on two of the defect's structures and on the perfect cell, with the atoms held. Those are the states that were stable in r²SCAN or might become so, and the hybrid hasn't tested any other charge. The valence-band top is the perfect cell's highest level, moved by r²SCAN's step from its k-point to the true top, and the gap of 4.4 eV is DD-RSH-CAM's by our DFT code. DD-RSH-CAM's share of exact exchange falls from 100% at short range to 17% at long range, which is the inverse of the crystal's electronic permittivity, and is half way between at 0.3 Å. Where a band edge is made of d levels whose shell isn't full, DD-RSH-CAM's gap can be far too wide: by 1 to 3 eV in the monoxides from MnO to NiO (Liu et al., 2020, J. Phys.: Condens. Matter 32, 015502). In our tests it is 0.7 eV too wide in TiO₂, whose shell is empty, and in LiCoO₂, whose cobalt has no moment, it is 6.5 eV where HSE06 gives 4.2.", "As the Fermi level rises through the gap, the defect's charge goes from +1 to 0. (+1/0) lies 3.32 eV above the valence-band top and 1.03 eV below the conduction-band bottom. No negative state was found to be stable in the gap (but no starting structure put a second electron into the first one's distortion).", "Counting from the valence-band top, the study from r²SCAN's energies, in HSE06's gap of 3.2 eV, has (+1/0) at 2.67 eV. That puts (+1/0) 0.55 eV below HSE06's conduction-band bottom. That study's energy at a charge of 0 isn't plain r²SCAN's, whose self-interaction tends to spread a carrier. The trapped electron's energy is taken from its orbital, as calculated in the same structure without that carrier.", "At a charge of +1, it has 6 O at 2.21 Å, where Na had 6 O at 2.36 Å. At a charge of 0, with one unpaired electron and 74% of the atoms' spin on one Rh, it has 6 O at 2.12 to 2.26 Å, where Na had 6 O at 2.36 Å.", "With self-interaction taken out, the study in r²SCAN traps an electron 0.55 eV from the conduction-band bottom, at a charge of 0. Methods can differ by half an eV or more on such a carrier, even on one structure.", "At a charge of −1 the extra electrons spread widely from each of the search's usual starting structures that settled in PBEsol, whose conduction band lies too low. So three distorted starting structures were relaxed again at a k-point where that band lies 0.21 eV higher. None gave a settled structure with those electrons localised in the gap. A DX centre isn't ruled out."]}, "run_times": {"this_property": ["Our DFT code, r²SCAN DFPT permittivity and Born charges with their ground state (4 atoms, 432 k-points, further k-points of its own for the field's response): 11 s on 4 vCPUs (AMD EPYC).", "Our DFT code, RPA@r²SCAN dielectric matrix at one q-point with its ground state (4 atoms, 16 k-points, 385 empty bands, 150 eV screening cutoff): 3 s on 4 vCPUs (Intel Xeon).", "Our DFT code, DD-RSH-CAM single point (4 atoms, 256 k-points): 12 s on 16 vCPUs (Intel Xeon).", "Our DFT code, DD-RSH-CAM's screened stand-in single point with band energies (4 atoms, 256 k-points, bands at 3 k-points): 16 s on 16 vCPUs (Intel Xeon).", "Our DFT code, r²SCAN single point (4 atoms, 256 k-points): 4 s on 4 vCPUs (Intel Xeon).", "Our DFT code, HSE06 single point with band energies (4 atoms, 256 k-points, bands at 3 k-points): 19 s on 16 vCPUs (Intel Xeon).", "Our DFT code, r²SCAN single point with band energies (4 atoms, 500 k-points, bands at 4 k-points): 5 s on 4 vCPUs (Intel Xeon).", "Our DFT code, r²SCAN DFPT Γ-point phonons, permittivity and Born charges with their ground state (4 atoms, 432 k-points, further k-points of its own for the field's response): 22 s on 4 vCPUs (AMD EPYC).", "pydefect, finite-size charge corrections, 12 runs: 2 to 4 s each on 4 vCPUs (AMD EPYC), summing to 34 s.", "Its runs, timed or not, include those on the perfect crystal, and the semilocal search for the defect's structures."]}}